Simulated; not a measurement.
{"formula": "Sr3Au4Sn7", "space_group": "C2/m", "property": "relaxed structure and formation energy", "method": {"name": "r²SCAN", "program": "dft", "known_error": "On alloys and other crystals with few anions or none in our tests, it missed measured formation enthalpies by 0.05 eV per atom and volumes by 1.5% on average. Its competing phases and elements may have used any of our builds. Put on one zero, their energies agreed within 0.13 meV per atom in nine of ten, but about one magnetic run in fifty ended in another state."}, "notes": ["A learned potential took the relaxation's first steps, and DFT finished it. No distortion of lower symmetry was looked for, except any that an order of spins or orbitals brings, so the crystal may be unstable against one.", "The values with spin–orbit coupling rest on a further run, with no atom moved. All the others leave it out.", "The hull is built from a list of measured and predicted phases of these elements, in the same method. Most of those were relaxed by a learned potential and then loosely by DFT, which in a few left the potential's cell as it was.", "In our tests the cohesive energies of 22 transition metals missed by 0.4 eV per atom on average, and a compound carries its elements' errors in proportion.", "The states at the Fermi level are averaged over about 0.1 eV.", "A label such as Sr1 counts that element's sites, in the structure's order.", "The formation energy is relative to fcc Sr (ferromagnetic in r²SCAN, unlike the real metal; the moments lower that metal by about 8 meV per Sr atom), fcc Au and grey Sn.", "Our list of phases has no other structure of this formula, so none was compared.", "r²SCAN puts grey tin, the reference for Sn, about 0.1 eV per atom too far below white tin, the metal (against the real difference in Mehl et al., arXiv:2010.07168). So a metal's formation energy can be about 0.1 eV too high for each Sn atom, as our fit to measured intermetallics also finds, with a wide scatter. That changes its energy above the hull only where elemental Sn is a competing phase."], "values": {"formation_energy_eV_per_atom": -0.531, "energy_above_hull_meV_per_atom": 27, "cohesive_energy_eV_per_atom": 3.52, "band_gap_eV": 0.0, "states_at_fermi_level_per_eV_per_atom": 0.36, "unenhanced_sommerfeld_coefficient_mJ_per_K2_per_mol_of_atoms": 0.84, "density_g_per_cm3": 8.68, "volume_Å3_per_atom": 25.72, "magnetic_order": "none", "formation_energy_with_spin_orbit_eV_per_atom": -0.538, "band_gap_with_spin_orbit_eV": 0.0, "states_at_fermi_level_with_spin_orbit_per_eV_per_atom": 0.36, "dimensions_of_bonding": 3, "is_polar": false, "nearest_neighbours_Å": {"Au–Sn": 2.74, "Sr–Sn": 3.39, "Sr–Au": 3.41}, "neighbours": {"Sr1": "6 Au (2 at 3.41 and 4 at 3.46 Å) and 10 Sn (4 at 3.76, 4 at 3.77 and 2 at 3.85 Å)", "Sr2": "10 Sn at 3.39 to 3.86 Å and 4 Au (2 at 3.42 and 2 at 3.54 Å)", "Au1": "6 Sn at 2.82 to 3.19 Å and 3 Sr (1 at 3.41 and 2 at 3.42 Å)", "Au2": "5 Sn at 2.74 to 2.94 Å and 4 Sr (2 at 3.46 and 2 at 3.54 Å)", "Sn1": "2 Au at 3.19 Å, 6 Sn (4 at 3.33 and 2 at 3.44 Å) and 4 Sr at 3.51 Å [cuboctahedron]", "Sn2": "3 Au (2 at 2.84 and 1 at 2.94 Å), 5 Sn (2 at 3.32, 2 at 3.39 and 1 at 3.44 Å) and 4 Sr (2 at 3.44, 1 at 3.56 and 1 at 3.85 Å)", "Sn3": "4 Au (1 at 2.74, 2 at 2.82 and 1 at 2.86 Å), 1 Sn at 3.05 Å and 5 Sr (2 at 3.39, 2 at 3.77 and 1 at 3.86 Å) [2 more Sn at 3.84 Å]", "Sn4": "3 Au (1 at 2.79 and 2 at 2.97 Å), 5 Sn (1 at 3.05, 2 at 3.33 and 2 at 3.39 Å) and 4 Sr (1 at 3.45, 1 at 3.70 and 2 at 3.76 Å)"}, "lowest_mixture_of_other_formulas": [{"formula": "SrAuSn", "space_group": "Pnma", "share_of_atoms": 0.429, "formation_energy_eV_per_atom": -0.815, "structure_is_from": "the Materials Project"}, {"formula": "SrAu2Sn2", "space_group": "P4/nmm", "share_of_atoms": 0.357, "formation_energy_eV_per_atom": -0.585, "structure_is_from": "the Materials Project"}, {"formula": "Sn", "share_of_atoms": 0.214}], "energy_above_that_mixture_meV_per_atom": 27}, "structure": {"cell": {"a": 17.75, "b": 4.609, "c": 10.755, "beta": 125.09}, "sites": [["Sr", "2a", 0, 0, 0], ["Sr", "4i", 0.3177, 0, 0.3142], ["Au", "4i", 0.1311, 0, 0.8618], ["Au", "4i", 0.348, 0, 0.7326], ["Sn", "2c", 0, 0, 0.5], ["Sn", "4i", 0.1685, 0, 0.4356], ["Sn", "4i", 0.3181, 0, 0.9556], ["Sn", "4i", 0.503, 0, 0.7264]], "relaxed_in": "r²SCAN", "before_relaxation": {"source": "a calculated one from the Alexandria database", "space_group": "C2/m", "cell": {"a": 17.836, "b": 4.667, "c": 10.874, "beta": 125.4}, "sites": [["Sr", "2a", 0, 0, 0], ["Sr", "4i", 0.3158, 0, 0.3108], ["Au", "4i", 0.1293, 0, 0.8586], ["Au", "4i", 0.3453, 0, 0.7344], ["Sn", "2c", 0, 0, 0.5], ["Sn", "4i", 0.1659, 0, 0.4317], ["Sn", "4i", 0.3194, 0, 0.9606], ["Sn", "4i", 0.4997, 0, 0.7202]]}}, "notes_on_the_results": {"notes": ["The relaxed crystal is itself among the listed phases, one from Alexandria.", "No moments survive from a start with parallel spins."]}, "run_times": {"relaxation_and_ground_state": ["The learned potential PET-MAD, first guess at the structure, which DFT may not use (14 atoms): 16 s on 4 vCPUs (Intel Xeon).", "r²SCAN single point, 2 runs (14 atoms): 22 s (96 k-points, light settings) and 24 s (36 k-points, spin-polarised) on 4 vCPUs (AMD EPYC).", "r²SCAN single point, 2 runs (14 atoms): 11 s (96 k-points, spin-polarised, light settings) and 21 s (288 k-points) on 16 vCPUs (AMD EPYC).", "r²SCAN relaxation (14 atoms, 120 k-points, 7 steps): 26 s on 16 vCPUs (AMD EPYC).", "r²SCAN single point with band energies (14 atoms, 135 k-points, bands at 178 k-points): 38 s on 16 vCPUs (AMD EPYC).", "r²SCAN single point with density of states (14 atoms, 81 k-points, 648-point k-mesh for the density of states): 21 s on 16 vCPUs (AMD EPYC).", "r²SCAN+SOC single point with density of states (14 atoms, 81 k-points, 648-point k-mesh for the density of states): 71 s on 16 vCPUs (AMD EPYC).", "Together these used 54 vCPU-minutes."]}}